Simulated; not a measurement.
{"material": "amorphous SiO₂/largely crystalline HfO₂ with an oxide layer of 75% Ta and 25% Y", "family": "dipole layers between amorphous silica and largely crystalline hafnia", "design": {"dopant": "Ta", "codopant": "Y", "share": 25}, "added_cations_1e14_per_cm2": {"Ta": 5.44, "Y": 1.81}, "method": "Learned potentials made this structure. NEP89 quenched the two films, and PET-MAD relaxed them, and then, with every mass set to 25 u, melted the middle of the stack at 5000 K, held it at 3200 K for 4.5 ps, cooled it to 1400 K in 9 ps and then to 100 K, and relaxed it. r²SCAN at 500 eV (PAW, Γ point, dipole correction) then relaxed it for up to 12 steps, towards 0.12 eV/Å. Atoms tagged 0 stayed where the potentials put them, and those tagged 2 moved as one body. The undoped stacks' and crystalline oxides' values were calculated beforehand in the DFT code, with the same PAW files. A threshold shift is the vacuum step of a blank, which is the same stack with a layer of HfO₂, less this stack's.", "check_against_measurements": "This method missed its check: for six elements, differences between mean shifts were 0.32 V off, where 0.25 was allowed and predicting no change gives 0.44. That supports a large change's direction, and not its size. The other quantities are unchecked. Measured with Y alone, in other stacks: −0.14 V for 0.1 nm of its oxide, and −0.22 V for 0.7 nm (Zheng et al., IEEE Transactions on Electron Devices, 2022).", "limits": "There is no silicon channel, gate metal or fixed charge, and the layer was put at the interface by hand. The potentials have no explicit long-range electrostatics. PET-MAD's energies favour large dipoles more than r²SCAN's do, so it probably exaggerates differences between layers. The slab's free faces can set its gap. The melt's height is fixed by an assumed volume for each oxide, which the added thickness mostly repeats.", "note": "This is one small glass. Its step scatters from glass to glass by 0.6 to 1.2 V, depending on the layer, so only the mean of many is a prediction. A state's shares are as the DFT code divides it among the atoms, and another division would give other shares.", "zero_of_the_shifts": "The blank only adds HfO₂ to HfO₂, which should shift nothing, yet its vacuum step lies 0.26 ± 0.05 V from that of the stack with no layer, for an unknown cause. So the zero of these shifts is unsure by about that much, and those from the blank were mostly more negative than the measured ones. This layer's mean shift is negative from the blank and positive from the stack with no layer, so the calculation doesn't show which way it moves a threshold.", "threshold_shift_of_all_cells_V": {"mean": -0.207, "standard_error": 0.069, "cells": 126, "mean_from_the_stack_with_no_layer": 0.056}, "r2SCAN": {"vacuum_step_hafnia_less_silica_eV": -1.536, "slab_gap_eV": 3.8, "highest_filled_state_shares": {"O": 0.94, "Si": 0.0, "Hf": 0.05, "Ta": 0.0, "Y": 0.0}, "lowest_empty_state_shares": {"O": 0.36, "Si": 0.01, "Hf": 0.05, "Ta": 0.57, "Y": 0.01}, "threshold_shift_V": 0.446, "largest_force_left_eV_per_angstrom": 0.085, "dopants": {"Ta": {"effective_coordination_number": 4.73, "oxygen_bond_angstrom": 1.92, "share_of_its_oxygens_on_Si": 0.2, "share_of_its_oxygens_on_Hf": 0.48}, "Y": {"effective_coordination_number": 4.5, "oxygen_bond_angstrom": 2.205, "share_of_its_oxygens_on_Si": 0.1, "share_of_its_oxygens_on_Hf": 0.6}}, "Si_O_Si_bridges": 45, "oxygens_on_one_Si": 6, "O_O_bonds": 0}, "structure_from_the_learned_potentials": {"cell_angstrom": [10.5, 10.5, 30.0], "elements": "O O O Si O O Si Si O O O O O O Si O O Si Si O O O Si O O Si Si Si Si O O O Si Si O O O O O O O O O Si O Si O O O O O O Si Si Si O Si O Si O Si O O Si O Si Si O O O O O O O Hf Hf O O O Hf O O O Hf O Hf Hf O O O O Hf O Hf O O Hf O Hf O Hf O O Hf O Hf O O O O O O Hf O O O O Hf Hf Hf O O O O O Hf O Hf O O O Hf Hf Hf O O Hf O Hf O O O O O O O Ta O O Y Ta Ta O O Y O O O O O O O Ta Ta O Ta O O O O", "tags": "01010100010011000111100111110000001010000111001100110011100000001111001121211112211112222111111121111222212212222111221122211112121121122122112111111111111111111111111111", "positions_angstrom": [[1.491, 1.993, 8.931], [2.613, 4.36, 10.486], [9.067, 2.102, 5.425], [5.91, 9.482, 10.806], [9.126, 8.83, 7.583], [2.683, 3.769, 13.096], [10.117, 4.784, 8.307], [3.852, 3.66, 6.594], [1.049, 8.034, 7.649], [5.249, 8.164, 10.214], [8.272, 7.332, 5.582], [5.706, 0.946, 8.152], [7.466, 2.058, 9.894], [0.293, 10.156, 9.022], [5.2, 6.271, 7.209], [8.322, 10.027, 5.387], [3.523, 3.583, 8.154], [0.77, 0.899, 9.888], [3.292, 4.762, 11.923], [0.128, 4.223, 12.519], [0.67, 7.256, 12.015], [2.605, 4.09, 5.682], [10.39, 8.672, 8.585], [4.672, 10.477, 10.949], [8.896, 6.182, 11.691], [8.521, 1.99, 11.123], [7.946, 9.862, 12.794], [9.505, 4.694, 11.434], [1.323, 4.971, 6.056], [8.034, 4.657, 5.779], [4.728, 7.453, 6.203], [4.507, 6.543, 8.656], [7.152, 0.854, 8.903], [3.943, 8.838, 6.499], [2.638, 7.866, 10.29], [4.949, 4.838, 6.504], [10.097, 4.687, 9.908], [9.481, 3.463, 7.603], [6.614, 1.457, 5.706], [8.233, 0.871, 7.684], [0.058, 4.29, 5.317], [7.078, 9.999, 9.786], [3.304, 1.038, 12.93], [3.935, 7.895, 9.321], [1.112, 4.947, 7.684], [1.286, 8.006, 6.037], [10.006, 1.631, 10.577], [3.699, 2.175, 10.428], [4.82, 10.1, 6.072], [6.773, 6.34, 7.47], [7.194, 4.994, 14.816], [9.9, 7.828, 9.858], [9.26, 3.594, 5.986], [5.319, 1.043, 6.562], [2.75, 3.039, 9.449], [2.992, 6.301, 12.312], [3.418, 0.874, 11.345], [9.29, 6.03, 7.667], [9.034, 8.709, 5.958], [0.013, 8.662, 5.309], [8.076, 6.075, 6.586], [2.578, 8.879, 5.648], [1.52, 6.485, 5.559], [8.101, 0.973, 6.061], [6.58, 9.183, 12.223], [2.214, 7.648, 11.857], [9.71, 7.589, 11.448], [0.658, 7.193, 16.121], [3.565, 8.89, 8.078], [4.25, 2.17, 6.166], [4.904, 4.688, 12.325], [8.095, 0.88, 12.194], [6.979, 5.398, 23.985], [9.273, 2.989, 17.6], [4.267, 5.635, 24.085], [4.732, 8.891, 20.55], [3.123, 7.708, 20.542], [9.696, 1.12, 19.285], [7.8, 9.969, 14.356], [4.384, 1.732, 24.124], [8.291, 0.284, 24.127], [5.687, 0.297, 20.735], [6.757, 3.809, 20.567], [9.788, 5.743, 20.327], [6.885, 1.317, 18.383], [7.049, 7.326, 23.298], [1.485, 3.591, 22.516], [5.346, 7.348, 24.518], [0.065, 3.516, 24.104], [1.873, 1.753, 15.156], [2.69, 5.107, 16.811], [0.24, 1.522, 17.658], [4.149, 5.683, 18.83], [7.491, 7.846, 18.335], [8.376, 1.167, 21.536], [1.749, 2.812, 17.915], [9.642, 9.106, 23.92], [2.173, 4.237, 20.804], [2.615, 4.349, 18.972], [9.485, 3.828, 20.279], [9.361, 9.962, 20.399], [8.108, 8.084, 24.691], [8.394, 6.208, 22.154], [9.257, 5.135, 23.678], [5.774, 1.982, 22.691], [5.066, 1.269, 19.088], [2.798, 2.142, 23.042], [4.977, 5.422, 22.27], [5.93, 7.398, 19.827], [2.413, 5.048, 23.522], [3.062, 0.024, 24.284], [8.566, 9.039, 22.209], [6.469, 3.904, 22.536], [3.758, 10.07, 19.127], [3.516, 9.727, 22.019], [5.057, 8.689, 16.986], [10.34, 6.795, 24.164], [4.257, 8.962, 23.754], [10.268, 9.036, 16.576], [4.254, 6.714, 17.015], [4.714, 3.683, 24.599], [5.575, 0.043, 24.244], [8.102, 3.322, 23.583], [4.224, 3.052, 18.936], [0.623, 7.22, 20.799], [8.23, 2.622, 19.391], [1.45, 10.233, 17.538], [9.468, 1.827, 23.461], [1.001, 10.052, 20.631], [0.289, 0.378, 24.072], [0.709, 5.471, 18.607], [6.062, 5.388, 19.338], [6.911, 0.142, 22.619], [1.618, 8.504, 19.521], [3.118, 9.884, 15.27], [2.96, 7.376, 23.98], [1.771, 0.246, 22.551], [2.727, 7.966, 17.713], [1.377, 6.853, 22.773], [5.882, 8.796, 22.351], [0.456, 1.847, 22.032], [0.143, 5.181, 22.183], [0.919, 8.822, 22.887], [9.552, 0.456, 16.508], [0.503, 9.557, 14.763], [7.718, 9.384, 19.519], [0.646, 5.471, 16.658], [4.428, 0.962, 17.081], [0.671, 4.081, 15.277], [7.402, 0.329, 16.19], [1.863, 10.464, 13.88], [1.066, 3.062, 13.714], [8.158, 6.213, 19.266], [9.12, 8.882, 12.199], [3.337, 2.753, 16.321], [9.249, 5.36, 16.54], [6.208, 6.349, 17.466], [8.41, 3.522, 11.656], [6.948, 3.955, 18.05], [1.926, 0.35, 10.884], [4.901, 3.504, 15.067], [8.283, 8.643, 16.707], [7.899, 4.002, 16.417], [3.458, 9.743, 17.078], [10.134, 8.62, 18.733], [5.452, 4.95, 14.16], [0.57, 1.357, 13.123], [2.43, 8.956, 12.776], [7.664, 2.416, 15.567], [4.57, 6.311, 15.038]]}, "structure_after_r2SCAN": {"cell_angstrom": [10.5, 10.5, 30.0], "elements": "O O O Si O O Si Si O O O O O O Si O O Si Si O O O Si O O Si Si Si Si O O O Si Si O O O O O O O O O Si O Si O O O O O O Si Si Si O Si O Si O Si O O Si O Si Si O O O O O O O Hf Hf O O O Hf O O O Hf O Hf Hf O O O O Hf O Hf O O Hf O Hf O Hf O O Hf O Hf O O O O O O Hf O O O O Hf Hf Hf O O O O O Hf O Hf O O O Hf Hf Hf O O Hf O Hf O O O O O O O Ta O O Y Ta Ta O O Y O O O O O O O Ta Ta O Ta O O O O", "tags": "01010100010011000111100111110000001010000111001100110011100000001111001121211112211112222111111121111222212212222111221122211112121121122122112111111111111111111111111111", "positions_angstrom": [[1.491, 1.993, 8.931], [2.679, 4.315, 10.528], [9.067, 2.102, 5.425], [5.966, 9.457, 10.782], [9.126, 8.83, 7.583], [2.851, 3.707, 13.118], [10.117, 4.784, 8.307], [3.852, 3.66, 6.594], [1.049, 8.034, 7.649], [5.293, 8.146, 10.195], [8.272, 7.332, 5.582], [5.706, 0.946, 8.152], [7.492, 2.048, 9.908], [0.283, 10.15, 9.054], [5.2, 6.271, 7.209], [8.322, 10.027, 5.387], [3.523, 3.583, 8.154], [0.798, 0.89, 9.901], [3.443, 4.716, 11.932], [0.24, 4.149, 12.498], [0.78, 7.315, 12.057], [2.605, 4.09, 5.682], [10.39, 8.672, 8.585], [4.738, 10.463, 10.884], [9.032, 6.154, 11.743], [8.554, 1.976, 11.132], [8.006, 9.832, 12.767], [9.592, 4.656, 11.45], [1.323, 4.971, 6.056], [8.034, 4.657, 5.779], [4.728, 7.453, 6.203], [4.507, 6.543, 8.656], [7.152, 0.854, 8.903], [3.943, 8.838, 6.499], [2.682, 7.828, 10.29], [4.949, 4.838, 6.504], [10.129, 4.656, 9.909], [9.481, 3.463, 7.603], [6.614, 1.457, 5.706], [8.233, 0.871, 7.684], [0.058, 4.29, 5.317], [7.126, 9.984, 9.762], [3.443, 1.056, 12.875], [3.962, 7.898, 9.314], [1.112, 4.947, 7.684], [1.286, 8.006, 6.037], [10.052, 1.629, 10.618], [3.754, 2.142, 10.356], [4.82, 10.1, 6.072], [6.773, 6.34, 7.47], [7.664, 4.9, 14.696], [9.973, 7.782, 9.857], [9.26, 3.594, 5.986], [5.319, 1.043, 6.562], [2.766, 3.029, 9.446], [3.097, 6.246, 12.324], [3.492, 0.857, 11.288], [9.29, 6.03, 7.667], [9.034, 8.709, 5.958], [0.013, 8.662, 5.309], [8.076, 6.075, 6.586], [2.578, 8.879, 5.648], [1.52, 6.485, 5.559], [8.101, 0.973, 6.061], [6.628, 9.172, 12.205], [2.345, 7.609, 11.868], [9.818, 7.574, 11.456], [1.285, 7.14, 16.07], [3.565, 8.89, 8.078], [4.25, 2.17, 6.166], [5.068, 4.628, 12.225], [8.125, 0.865, 12.197], [7.593, 5.257, 23.917], [9.914, 2.991, 17.497], [4.881, 5.494, 24.017], [5.336, 8.771, 20.47], [3.708, 7.611, 20.422], [10.27, 1.041, 19.114], [7.93, 9.9, 14.329], [4.998, 1.592, 24.056], [8.905, 0.143, 24.059], [6.276, 0.169, 20.655], [7.41, 3.727, 20.489], [10.434, 5.54, 20.278], [7.453, 1.266, 18.288], [7.663, 7.185, 23.23], [2.099, 3.45, 22.448], [5.96, 7.207, 24.45], [0.679, 3.374, 24.036], [1.943, 1.684, 15.227], [3.197, 4.899, 16.701], [0.825, 1.468, 17.452], [4.785, 5.519, 18.66], [8.344, 7.743, 18.388], [9.016, 1.028, 21.507], [2.454, 2.6, 17.844], [10.256, 8.965, 23.852], [2.682, 4.136, 20.697], [3.28, 4.152, 18.893], [10.126, 3.628, 20.248], [9.966, 9.987, 20.376], [8.722, 7.943, 24.623], [9.008, 6.067, 22.086], [9.872, 4.994, 23.61], [6.388, 1.841, 22.623], [5.64, 1.15, 19.018], [3.412, 2.001, 22.975], [5.592, 5.281, 22.202], [6.604, 7.325, 19.778], [3.027, 4.907, 23.454], [3.676, -0.117, 24.216], [9.18, 8.898, 22.142], [7.083, 3.763, 22.468], [4.442, 9.905, 18.971], [4.12, 9.582, 21.945], [5.431, 8.598, 16.55], [10.955, 6.654, 24.096], [4.871, 8.821, 23.686], [10.77, 8.924, 16.506], [4.887, 6.636, 16.908], [5.329, 3.542, 24.531], [6.189, -0.098, 24.176], [8.716, 3.181, 23.515], [4.848, 2.916, 19.194], [1.23, 7.049, 20.763], [8.843, 2.593, 19.218], [1.902, 10.021, 17.524], [10.083, 1.686, 23.393], [1.57, 9.869, 20.524], [0.904, 0.237, 24.004], [1.306, 5.37, 18.563], [6.698, 5.324, 19.272], [7.525, 0.001, 22.551], [2.135, 8.284, 19.424], [3.379, 10.002, 15.224], [3.574, 7.235, 23.912], [2.385, 0.105, 22.483], [3.328, 7.831, 17.662], [1.991, 6.712, 22.705], [6.496, 8.656, 22.283], [1.076, 1.686, 21.952], [0.751, 5.03, 22.139], [1.533, 8.681, 22.819], [10.097, 0.353, 16.405], [0.75, 9.366, 14.602], [8.356, 9.352, 19.49], [1.205, 5.43, 16.639], [4.862, 0.932, 17.012], [0.947, 4.055, 15.256], [7.958, 0.32, 16.164], [2.083, 10.399, 13.853], [1.203, 3.021, 13.693], [8.772, 5.98, 19.271], [9.176, 8.869, 12.146], [3.736, 2.59, 16.0], [9.766, 5.449, 16.59], [6.848, 6.422, 17.43], [8.462, 3.512, 11.685], [7.499, 3.916, 17.886], [1.984, 0.337, 10.87], [5.414, 3.28, 14.829], [8.796, 8.614, 16.666], [8.49, 4.037, 16.286], [3.948, 9.654, 16.984], [10.589, 8.267, 18.639], [5.919, 4.775, 13.984], [0.762, 1.291, 13.135], [2.704, 8.92, 12.735], [8.362, 2.403, 15.492], [5.056, 6.053, 14.959]]}, "run_times": ["melt and quench of 2 cells with the learned potential PET-MAD, 64 runs (170 atoms): 2,291 to 6,774 s each on 4 vCPUs (AMD EPYC, Intel Xeon).", "r²SCAN relaxation, 128 runs (170 atoms): 118 to 1,296 s each on 16 vCPUs (AMD EPYC, Intel Xeon).", "HSE06 single point, 4 runs (170 atoms): 442 to 1,157 s each on 16 vCPUs (AMD EPYC)."]}